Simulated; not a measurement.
{"material": "amorphous Zr₆₅Ta₂₉Hf₆ oxide", "family": "optical oxide films and glasses", "design": {"base": "Zr", "second": "Ta", "second_percent": 29, "third": "Hf", "third_percent": 6, "fourth": null, "fourth_percent": 0}, "nominal_atomic_percent": {"Hf": 1.91, "O": 68.2, "Ta": 9.22, "Zr": 20.67}, "method": "The learned potential PET-MAD-S 1.6 cooled 6 melts of about 101 atoms (starting temperature 4000 to 4400 K) at 88 to 97 K/ps, with its pressure corrected to DFT's, to 45% of their starting temperature, and then to 300 K in a few ps. r²SCAN+rVV10 then relaxed each glass's atoms and volume at 0 K. Springs kept the hot anions from pairing. So fast a quench leaves more disorder than a real glass has, and the composition may really crystallise or unmix. VASP then calculated the cells in r²SCAN+rVV10 at one k-point, without spin. A cell counts as relaxed if no force is over 0.15 eV/Å. A learned potential proposes how the ions follow a strain or a field, and directions in which it slides are pinned. That can leave one cell's modulus a fifth too high. The moduli are Voigt's averages, an upper bound. Neighbours are counted within 1.32 times the cation's usual distance to its three nearest anions, and their means are over the cations. The mean bond length averages each kind of bond's median. The formation energy is from the elements' crystals and molecules, whose runs had their own cutoff and k-meshes, with no correction. The electrons' responses are plain r²SCAN's. The spectrum is of independent electrons on a finer mesh, with the empty bands raised by HSE06's shift. Tauc's line is fitted where α is 30,000 to 200,000 per cm, and no gap is given where it ends well below the cells' lowest transitions. The index is at 633 nm, from ε∞ in a finite field, with that spectrum's dispersion.", "check_against_measurements": {"summary": "Against measurements on dense films and bulk glasses of oxides and oxynitrides, this method's mean error, and its root-mean-square error in a change, were: density 1% low and 5% (45 cases); Young's modulus 18% low and 21% (29 cases); index 1% high and 3% (34 cases); dielectric constant κ 3% low and 37% (76 cases); Tauc gap 13% low and 23% (31 cases, and 1 with no value). Over amorphous materials of all sorts, they were 1% high and 2% for 50 bond lengths, and 1% high and 13% for 53 coordination numbers. No formation energy or thermal conductivity was compared.", "properties": {"density": {"bar": "met", "least_change_taken_as_resolved": "12%"}, "Young's modulus": {"bar": "missed, with an error in a change of 21% (23% among films), against a bar of 11% and 64% for predicting no change", "least_change_taken_as_resolved": "26%"}, "refractive index": {"bar": "missed, with an error in a change of 4.1% among films, against a bar of 3.5% and 19% for predicting no change", "least_change_taken_as_resolved": "7%"}, "dielectric constant κ": {"bar": "missed, with an error in a change of 37% (45% among films), against a bar of 15% and 90% for predicting no change", "least_change_taken_as_resolved": "57%"}, "Tauc gap": {"bar": "missed, with an error in a change of 23%, against a bar of 9% and 39% for predicting no change", "least_change_taken_as_resolved": "26%"}, "mean bond length": {"bar": "missed, with an error in a change of 2.7% among films, against a bar of 2% and 22% for predicting no change", "least_change_taken_as_resolved": "4%"}, "mean coordination number": {"bar": "missed, with an error in a change of 13% (15% among films), against a bar of 10% and 69% for predicting no change", "least_change_taken_as_resolved": "17%"}}}, "known_limit": "In the comparison with measurements, five of nine films with much La or Zr had a calculated κ of 1.6 to 1.8 times the measured one, though two of LaLuO₃ had a third too little. So a rise in κ that comes from adding either may not be real.", "density_g_per_cm3": {"mean": 6.556, "standard_error": 0.039, "cells": 6}, "youngs_modulus_gpa": {"mean": 125.377, "standard_error": 5.285, "cells": 6}, "refractive_index": {"mean": 2.177, "standard_error": 0.013, "cells": 4}, "static_dielectric_constant": {"mean": 22.356, "standard_error": 0.279, "cells": 4}, "tauc_gap_ev": {"mean": 4.841, "standard_error": 0.045, "cells": 4}, "mean_coordination": {"mean": 6.479, "standard_error": 0.048, "cells": 6}, "mean_bond_length_angstrom": {"mean": 2.094, "standard_error": 0.003, "cells": 6}, "formation_energy_ev_per_atom": {"mean": -3.467, "standard_error": 0.011, "cells": 6}, "reuss_lower_bound_on_youngs_modulus_gpa": 110.946, "neighbours": {"Hf": {"O": {"number": 6.727, "median_distance_angstrom": 2.116}}, "O": {"Hf": {"number": 0.18, "median_distance_angstrom": 2.116}, "Ta": {"number": 0.801, "median_distance_angstrom": 1.981}, "Zr": {"number": 2.039, "median_distance_angstrom": 2.137}}, "Ta": {"O": {"number": 5.893, "median_distance_angstrom": 1.981}}, "Zr": {"O": {"number": 6.72, "median_distance_angstrom": 2.137}}}, "spectrum": {"note": "Near and below the gap it includes the defect states that so fast a quench leaves.", "photon_energy_ev": [3.8, 4.3, 4.8, 5.3, 5.8, 6.3, 6.8, 7.3, 7.8], "epsilon_2": [0.0, 0.0, 0.029, 0.418, 1.638, 3.506, 5.139, 5.719, 5.795]}, "notes_on_the_results": {"remarks": ["HSE06's highest filled and lowest empty levels at Γ, which may be a defect's, lie 4.54, 4.71, 4.43, 4.96 eV apart in the cells. It puts the six levels on each side of the gap 1.09 eV further apart, on average, than r²SCAN does.", "Tauc's line is fitted to the cells' mean r²SCAN spectrum of independent electrons, raised by that much, where α is 30,000 to 200,000 cm⁻¹. α first reaches 10,000 cm⁻¹ at 5.00 eV and 100,000 cm⁻¹ at 5.60 eV.", "The cells' own indices are 2.171, 2.215, 2.158, 2.163, and those cells' mean density is 6.581 g/cm³."]}, "run_times": ["melt and quench on the learned potential PET-MAD-S 1.6 (with VASP's single points, to correct its pressure), 6 runs (97 to 104 atoms): 7,849 to 9,278 s each on 4 vCPUs (AMD EPYC).", "r²SCAN+rVV10 relaxation in VASP, 6 runs (97 to 104 atoms): 312 to 1,678 s each on 16 vCPUs (AMD EPYC, Intel Xeon).", "r²SCAN response to a field in VASP, 4 runs (97 to 104 atoms): 1,474 to 3,761 s each on 16 vCPUs (AMD EPYC, Intel Xeon).", "r²SCAN+rVV10 force constants in VASP, 4 runs (97 to 104 atoms): 663 to 770 s each on 16 vCPUs (AMD EPYC, Intel Xeon).", "r²SCAN+rVV10 elastic constants in VASP, 6 runs (97 to 104 atoms): 967 to 1,354 s each on 16 vCPUs (AMD EPYC).", "HSE06 levels in VASP, 4 runs (97 to 104 atoms): 345 to 546 s each on 16 vCPUs (AMD EPYC, Intel Xeon).", "r²SCAN optical spectrum in VASP, 4 runs (97 to 104 atoms): 889 to 1,229 s each on 16 vCPUs (AMD EPYC)."]}